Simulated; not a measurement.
{"formula": "Ac4Co3FeO12", "space_group": "P-1", "property": "magnetic ground state among collinear orders", "method": {"name": "r²SCAN+U (U = 2.3 eV on Co and 2.5 eV on Fe)", "program": "dft", "known_error": "On oxides and halides with a U in our tests, it told rightly whether a magnet has a net moment or is an antiferromagnet in 158 of 184, missed measured ordered moments by 0.3 μB on average, and gave an order to 10 of 11 that really have none."}, "notes": ["The moments are spins alone, and a site's is that within a sphere whose radius is about 0.4 of its atom's shortest bond.", "A label such as Co1 counts that element's sites, in the structure's order.", "The values with spin–orbit coupling rest on a further run, with no atom moved and the spins started along c. All the others leave it out.", "In our tests on oxides, the gap in r²SCAN with a U missed measured ones by 0.5 eV on average, and was about as often too wide as too narrow."], "caution": "Some of these results are doubtful; see the notes after them.", "structure": {"cell": {"a": 5.532, "b": 5.555, "c": 7.87, "alpha": 90.05, "beta": 89.81, "gamma": 89.97}, "sites": [["Co", "1a", 0, 0, 0], ["Co", "1b", 0, 0, 0.5], ["Co", "1e", 0.5, 0.5, 0], ["Fe", "1h", 0.5, 0.5, 0.5], ["Ac", "2i", -0.0008, 0.4975, 0.2492], ["Ac", "2i", 0.5013, 0.0012, 0.751], ["O", "2i", -0.0019, 0.0226, 0.2553], ["O", "2i", 0.2315, 0.7362, 0.4876], ["O", "2i", 0.2503, 0.266, 0.99], ["O", "2i", 0.264, 0.2313, 0.5098], ["O", "2i", 0.2651, 0.749, 0.0123], ["O", "2i", 0.4979, 0.5211, 0.7526]], "relaxed_in": "r²SCAN+U (U = 2.3 eV on Co and 2.5 eV on Fe)", "starting_structure": "a guess, made by putting other elements into another crystal's structure, and relaxing or resizing it with learned potentials"}, "values": {"magnetic_order": "ferromagnetic", "kind_of_order_is_decided_in_this_method": true, "net_moment_μB_per_formula_unit": 9.0, "magnetisation_T": 0.43, "site_moments_μB": {"Co1": 2.39, "Co2": 0.26, "Co3": 1.57, "Fe": 3.86, "O2": 0.08, "O4": 0.08}, "with_spin_orbit": {"sizes_of_spin_moments_μB": {"Co": {"from": 0.26, "to": 2.38}, "Fe": 3.86}, "net_spin_moment_μB_per_formula_unit": 8.99}, "without_it_on_the_same_k_points": {"sizes_of_spin_moments_μB": {"Co": {"from": 0.26, "to": 2.39}, "Fe": 3.86}, "net_spin_moment_μB_per_formula_unit": 9.0}, "list_of_orders": [{"order": "parallel spins", "energy_meV_per_magnetic_atom": 0}, {"order": "spins opposed in none of the Co1–Co3 pairs at 3.92 Å, half of the Co3–Fe pairs at 3.94 Å and none of the Co1–Co1 pairs at 5.53 Å", "energy_meV_per_magnetic_atom": 23}, {"order": "spins opposed in half of the Co1–Co3 pairs at 3.92 Å, none of the Co3–Fe pairs at 3.94 Å and all of the Co1–Co1 pairs at 5.53 Å", "energy_meV_per_magnetic_atom": 42}]}, "ground_state": {"method": "r²SCAN+U", "program": "dft", "energy_above_hull_meV_per_atom": 6}, "notes_on_the_results": {"notes": ["By their coarse meshes of k-points, the list's energies can be several meV off.", "The pairs that O bridges at over 140° are Co–O–Co at 3.92 Å (173 to 174°); and Co–O–Fe at 3.92 Å (171 to 173°).", "This is the lowest state found from 28 collinear starts. The list's distances and energies, per magnetic atom, are from rougher runs with fewer k-points, on the structure relaxed from parallel spins. With the two compared states relaxed and with the full k-points, the best other state lies 21 meV per magnetic atom higher. The list leaves out further states, from +43 up. The atoms that count as magnetic here are 2/3 of the Co and all of the Fe.", "The electrons with a U may settle in several states, and this is the lowest that a search found in this cell. A run that starts from free atoms' orbitals, with high parallel spins, ends instead in a metal. That lies 30 meV per atom above the lowest state that a search of the orbitals finds, with both on a starting guess that a learned potential had relaxed and DFT hadn't."]}}